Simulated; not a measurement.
{"formula": "CsTl2BiF6", "space_group": "P2_1/c", "property": "orbital make-up of the electronic states", "method": {"name": "r²SCAN, with Löwdin's projections of the states", "program": "our DFT code", "known_error": "In our tests on 61 crystals, our DFT code and VASP agreed within 0.05 eV on a centre and 1 point on a share nine times in ten, but another choice of orbitals often changes a share by 10 to 60% of itself, and typically moves a centre by 0.1 eV, or by 0.3 for an early metal's d and 0.7 for a metal's p."}, "notes": ["Our DFT code projects the states on free atoms' orbitals, made orthogonal by Löwdin's method, and our own script averages over energy, so counts and shares are approximate.", "A shell's centre is the mean energy of the middle 80% of its filled states, over all its element's atoms, and its marks are the means around their 10% and 90% points. Its count includes its share of the bonds, so a formally empty shell has one too.", "What a shell has below the lowest energy that is counted, as in the 2s bands of N, O and F, is left out, so its count can be short.", "Energies are from the valence-band top, and states are counted down to −12 eV, or −17 for Cs 5p, Tl 6s and Bi 6s. A shell may have gaps between its marks, so its centre is a mean and needn't be a level. Weight in a distant band can pull a mark far out, and the centre too.", "The shares of the highest filled and the lowest empty state are means over any states that are degenerate with them. Those within 0.3 eV can differ, since a flatter band nearby can outweigh that state.", "The rest of the states lies in shells that aren't named, such as most elements' outer s, or in no orbital, as between the atoms. Most metals' empty p shells aren't projected on, so their neighbours' counts and shares take in part of that weight.", "The empty d shell of Cs isn't projected on, so the other atoms' shares take in part of that weight.", "These states are calculated without spin–orbit coupling, which would split Bi 6p, Cs 5p and Tl 6p.", "The remaining notes are on the crystal's structure and ground state.", "Without spin–orbit coupling, the gap in r²SCAN of a compound of Pb, Bi or Po can be far wider than the real one, as it is in PbTe and Bi₂Te₃.", "With spin–orbit coupling a gap in r²SCAN is usually too narrow, so it needn't be nearer the real one than the gap without."], "structure": {"cell": {"a": 6.486, "b": 7.34, "c": 11.363, "beta": 123.51}, "sites": [["Cs", "2a", 0, 0, 0], ["Tl", "4e", 0.2207, 0.0364, 0.7314], ["Bi", "2d", 0.5, 0, 0.5], ["F", "4e", 0.1699, 0.1395, 0.4826], ["F", "4e", 0.2327, 0.765, 0.3887], ["F", "4e", 0.4174, 0.1082, 0.2905]], "relaxed_in": "r²SCAN", "starting_structure": "a calculated one from the Alexandria database"}, "values": {"filled_shells": {"Cs 5p": {"electrons_per_atom": 5.9, "centre_eV": -6.38, "lower_mark_eV": -6.4, "upper_mark_eV": -5.3}, "Tl 6s": {"electrons_per_atom": 1.9, "centre_eV": -2.52, "lower_mark_eV": -4.6, "upper_mark_eV": -0.5}, "Tl 6p": {"electrons_per_atom": 0.4, "centre_eV": -3.05, "lower_mark_eV": -5.7, "upper_mark_eV": -1.1}, "Bi 6s": {"electrons_per_atom": 1.8, "centre_eV": -7.42, "lower_mark_eV": -9.3, "upper_mark_eV": -0.2}, "Bi 6p": {"electrons_per_atom": 1.0, "centre_eV": -4.02, "lower_mark_eV": -4.5, "upper_mark_eV": -3.6}, "F 2p": {"electrons_per_atom": 5.7, "centre_eV": -2.82, "lower_mark_eV": -4.3, "upper_mark_eV": -1.5}}, "shares_within_0.3_eV_of_the_valence_band_top_percent": {"F 2p": 66, "Bi 6s": 20, "Tl 6s": 11, "Tl 6p": 1, "the rest": 1}, "shares_within_0.3_eV_of_the_conduction_band_bottom_percent": {"Tl 6p": 49, "Bi 6p": 25, "F 2p": 9, "Tl 6s": 1, "the rest": 15}, "shares_of_the_highest_filled_state_percent": {"F 2p": 65, "Bi 6s": 21, "Tl 6s": 12, "Tl 6p": 1, "the rest": 1}, "shares_of_the_lowest_empty_state_percent": {"Tl 6p": 50, "Bi 6p": 21, "F 2p": 10, "Tl 6s": 1, "the rest": 18}}, "ground_state": {"method": "r²SCAN", "program": "our DFT code", "energy_above_hull_meV_per_atom": 43, "magnetic_order": "none"}, "notes_on_the_results": {"notes": ["The highest energy at which Cs 5p holds most of the states is −6.25 eV, and the next band begins 1.55 eV above that."]}, "run_times": {"this_property": ["Our DFT code, r²SCAN single point with density of states (20 atoms, 48 k-points, 432-point k-mesh for the density of states): 49 s on 16 vCPUs (Intel Xeon)."]}}